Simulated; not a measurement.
{"formula": "V2AuN", "space_group": "R-3m", "property": "magnetocrystalline anisotropy and orbital moments", "method": {"name": "r²SCAN with spin–orbit coupling, in the projected form, by second variation, summed by tetrahedra", "program": "dft", "known_error": "On 20 ferromagnetic metals in our tests, given their measured structures and orders, it had the measured easy direction for 16 and the anisotropy constant within a factor of two for 10, but another order can reverse its sign. r²SCAN has no unique form for spins that can tilt. On 60 random magnets with small cells, in the DFT code but with smearing, older PAW data and coarser k-meshes, the spin–orbit part in its multicollinear form, which we trust less, differed from the projected form's by a median of 21%, and had the other sign for 6. In the projected form, second variation came within 10% of self-consistent runs for 56 of the 58 of those that had both."}, "notes": ["In the calculated order, spins are opposed in all of the V–V pairs at 2.68 Å and in none at 2.95 Å. The real crystal's pattern can be another.", "With so heavy an element, second variation can be a third off a self-consistent result.", "The anisotropy is for 0 K, and includes the dipolar energy. We haven't tested the orbital moments against measurements.", "The remaining notes are on the crystal's structure and ground state.", "r²SCAN can give a metal moments that are too large, or that the real one lacks, and can choose the wrong order."], "values": {"anisotropy_constant_MJ_per_m3": 1.43, "anisotropy_energy_meV_per_magnetic_atom": 0.22, "easy_axis": "c", "direction_is_clear_of_the_k_point_error": true, "orbital_moments_μB": {"spins along c": {"V": -0.01, "Au": 0.022}, "spins along a": {"V": -0.005, "Au": 0.014}}}, "structure": {"cell": {"a": 2.951, "c": 19.642}, "sites": [["V", "6c", 0, 0, 0.2192], ["Au", "3a", 0, 0, 0], ["N", "3b", 0, 0, 0.5]], "relaxed_in": "r²SCAN", "starting_structure": "a calculated one from the Alexandria database"}, "ground_state": {"method": "r²SCAN", "program": "dft", "energy_above_hull_meV_per_atom": 72, "magnetic_order": "antiferromagnetic"}, "notes_on_the_results": {"notes": ["Spin–orbit coupling is added to the collinear state by second variation. In r²SCAN the spin moments within atomic spheres are V ±0.77, Au ±0.07 μB.", "The easy axis is c. Spins at right angles to it, along a, cost 0.220 meV per magnetic atom more, so K = 1.43 MJ/m³, to within about 0.14 from the k-points and how they are summed.", "In meV per magnetic atom, the energy along a less that along c is made of +0.194 from spin–orbit coupling in second variation with smearing, +0.042 from removing the smearing and −0.016 from the dipolar fields between the atoms (without a sample's shape). Half the change in each element's spin–orbit energy is V +0.009, Au +0.137, N +0.000. That splits what two elements cause together equally between them, and would add up to the first part if second order were exact.", "Orbital moments are means over a site's atoms, projected on orthogonalised (Löwdin) atomic orbitals, in second variation, and positive where parallel to the atom's spin.", "The dipolar part is summed over the spin density of the run without spin–orbit coupling. It leaves out each atom's field on itself, taking an atom to be all the points that lie nearest to it. With touching spheres as the atoms, it would be −0.015 meV per magnetic atom, in place of −0.016.", "In its projected form, r²SCAN sees the spin density only along the direction that is being tested, so a tilt of the spins away from that direction has no exchange field.", "The finest k-mesh has 10,800 points. The directions' energies are summed on it by tetrahedra, which have no smearing but converge more slowly with the k-mesh. The density, the spin and orbital moments and the elements' shares have a Gaussian smearing of 0.1 eV. The PAW data and the cutoff, of 561 eV, are the defaults of the DFT code."]}, "run_times": {"this_property": ["r²SCAN single point (8 atoms, 400 k-points, spin-polarised): 10 s on 4 vCPUs (Intel Xeon).", "NumPy and SciPy, dipolar sum over the spin density: 2 s on 4 vCPUs (Intel Xeon).", "r²SCAN single point with force-theorem magnetic anisotropy, continued from the converged state, 2 runs (8 atoms, 400 k-points, spin-polarised): 2.0 min (3,200-point k-mesh for the non-self-consistent bands) and 4.1 min (10,800-point k-mesh for the non-self-consistent bands) on 4 vCPUs (Intel Xeon).", "Together these used 25 vCPU-minutes."]}}